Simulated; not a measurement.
{"formula": "Ag2TeBr6", "space_group": "R-3", "property": "effective masses", "method": {"name": "r²SCAN+rVV10 without spin–orbit coupling or phonons, as the bare bands' conductivity masses, averaged over each edge's carriers at 300 K", "program": "The DFT code and BoltzTraP2 26.3.1", "known_error": "In our tests against HSE06 with spin–orbit coupling, r²SCAN's mean masses were 8% off for the electrons of 12 semiconductors and 13% off for the holes of nine, which were mostly too light."}, "notes": ["A carrier's mass is the harmonic mean over directions.", "The distance to the next band is the least at one k-point, among the states within 0.1 eV of the edge.", "Spin–orbit coupling on its heavy atoms can change the masses markedly.", "Coordinates of k are in the reciprocal axes of the conventional cell.", "The remaining notes are on the crystal's structure and ground state.", "r²SCAN+rVV10 puts Cu's and Ag's filled d levels too high, so such a compound's gap is typically 1 to 2 eV too narrow, and can close.", "With spin–orbit coupling a gap in r²SCAN+rVV10 is usually too narrow, so it needn't be nearer the real one than the gap without."], "caution": "Some of these results are doubtful; see the notes after them.", "structure": {"cell": {"a": 7.001, "c": 18.444}, "sites": [["Ag", "6c", 0, 0, 0.3205], ["Te", "3a", 0, 0, 0], ["Br", "18f", 0.0166, 0.3265, 0.0857]], "relaxed_in": "r²SCAN+rVV10", "starting_structure": "a calculated one, made by putting other elements into a structure from the Materials Project or the Crystallography Open Database and relaxing it with the learned potential PET-OMat"}, "values": {"electron_mass_mₑ": 2.2, "electron_masses_by_direction_mₑ": {"in the ab plane": 3.3, "along c": 1.4}, "electron_density_of_states_mass_mₑ": 7.3, "effective_density_of_conduction_states_at_300_K_per_cm3": 4.9e+20, "conduction_bottom_at": "zone-boundary point k = (0.5, 0, 0.5)", "distance_to_the_next_conduction_band_eV": 0.03, "hole_mass_mₑ": 2.6, "hole_masses_by_direction_mₑ": {"in the ab plane": 2.3, "along c": 3.5}, "hole_density_of_states_mass_mₑ": 8.3, "effective_density_of_valence_states_at_300_K_per_cm3": 6e+20, "valence_top_at": "near k = (0.2, 0.15, 0.43)", "distance_to_the_next_valence_band_eV": 0.0}, "ground_state": {"method": "r²SCAN+rVV10", "program": "dft", "energy_above_hull_meV_per_atom": 3, "magnetic_order": "none"}, "notes_on_the_results": {"notes": ["HSE06 puts the valence top at zone-boundary point k = (0, 0.5, 1), so the holes' masses may differ from these.", "With spin–orbit coupling the conduction bottom is at Γ, so the electrons' masses may differ from these."]}, "run_times": {"this_property": ["r²SCAN+rVV10 single point with band energies, 2 runs (9 atoms, 50 k-points): 6 s (bands at 1 k-point) and 13 s (bands at 40 k-points) on 4 vCPUs (Intel Xeon).", "r²SCAN+rVV10 single point with band energies, 5 runs (9 atoms, 50 k-points): from 7 s (bands at 66 k-points) to 47 s (bands at 320 k-points) on 16 vCPUs, summing to 84 s.", "BoltzTraP2, band interpolation and Boltzmann transport (9 atoms, 8 bands, 629 irreducible k-points): 27 s on 4 vCPUs (AMD EPYC).", "Together these used 25 vCPU-minutes."]}}